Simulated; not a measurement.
{"formula": "Sc2MgRh3", "space_group": "P-3m1", "property": "optical response and colour of a metal", "method": {"name": "r²SCAN", "program": "dft", "known_error": "In our tests on 21 metals, its reflectance near 633 nm missed the measured one by 4 percentage points in the median, but by 19 to 28 in copper, TiN and AuAl₂, and in an earlier test by 38 in VN."}, "notes": ["The spectrum is that of independent particles, without local fields or spin–orbit coupling. The free electrons' damping isn't calculated, but taken as 0.1 eV. The transitions between bands are smeared by 0.1 eV, and their lifetimes, which would smooth peaks and dips, are left out.", "A reflectance is a flat surface's at normal incidence, and the colour is that of its mirror reflection in daylight. They and ε are means over polarisations. The film is free-standing and has that mean ε, and the sunlight is AM1.5G. The sphere is far smaller than the wavelength, and a value for a range is a mean over photon energy. The dip is the lowest clear local minimum from 390 to 750 nm, and its place is only rough.", "The lowest plasmon is taken as the first energy at which ε₁ rises through zero with an ε₂ under 2, or under 5 if that zero is sharp. The strongest peak of energy loss can lie far higher. Over 8 eV ε₁ often grazes zero, so the plasmon can be many eV wide, and another zero could have counted. Its energy hasn't been tested against measurement."], "caution": "The crystal's structure or ground state is in some doubt; see the notes after the results.", "values": {"unscreened_plasma_energy_of_free_electrons_eV": 5.0, "least_unscreened_plasma_energy_over_polarisations_eV": 4.94, "polarisation_of_plasmon_and_onset": "none, as they are those of the mean ε", "lowest_plasmon_eV": 10.42, "interband_onset_eV": null, "reflectance_percent": {"450 nm": 37, "550 nm": 51, "633 nm": 59, "650 nm": 61}, "permittivity_at_633_nm": {"ε1": -6.6, "ε2": 13}, "dip_in_reflectance": {"wavelength_nm": 390, "reflectance_percent": 33}, "interband_ε2": {"0.5 eV": 54, "0.75 eV": 45, "1 eV": 50, "1.25 eV": 34, "1.5 eV": 22, "2 eV": 13, "3 eV": 7.9, "5 eV": 13}, "plasmonic_quality_−ε1/ε2_at_633_nm": 0.5, "colour_CIELAB": {"L*": 77, "a*": 2, "b*": 15, "C*": 15}, "sunlight_absorbed_by_an_opaque_piece_percent": 39, "daylight_through_a_10_nm_film_percent": 37, "width_of_hyperbolic_range_eV": 0.0, "absorption_of_a_small_sphere_in_water_um2_per_um3": {"400 to 700 nm": 23, "700 to 1350 nm": 4.6}, "mean_interband_ε2_from_800_to_2500_nm": 41}, "structure": {"cell": {"a": 4.491, "c": 5.459}, "sites": [["Sc", "2d", "1/3", "2/3", 0.3217], ["Mg", "1a", 0, 0, 0], ["Rh", "1b", 0, 0, 0.5], ["Rh", "2d", "1/3", "2/3", 0.8273]], "relaxed_in": "r²SCAN", "starting_structure": "a guess, made by putting other elements into another crystal's structure, and relaxing or resizing it with learned potentials"}, "ground_state": {"method": "r²SCAN", "program": "dft", "energy_above_hull_meV_per_atom": 0, "magnetic_order": "none"}, "notes_on_the_results": {"notes": ["The free electrons' plasma energy is 5.00 eV (5.0 across c and 4.9 along c). The mean ε₁ first rises through zero at 2.66 eV, but with an ε₂ of 8.6 that is too damped to count as a plasmon. The lowest zero that is sharp, or has little loss, is the plasmon at 10.42 eV.", "Up to 8 eV, the mean ε₂ of the transitions between bands has local peaks of 53 at 0.9 eV and 18 at 4.4 eV. It is already over 1 at 0.3 eV, the lowest energy that is looked at, so no onset is given. A clear window, in which it stays under 1 just above the plasmon, is looked for only where the plasmon lies under 5 eV.", "Between 0.5 and 5 eV, a small sphere of it in water absorbs with its most prominent peak at 2.68 eV, where its cross-section for each volume is 28 μm² per μm³ and ε is −0.53 + 9.2i for the polarisation that absorbs most. By 5 eV that cross-section has risen further, to 40. The sphere's plasmon needs ε₁ near −3.5 and a small ε₂.", "From 2.62 eV to 2.75 eV, ε₁ is negative for one polarisation and positive for another. But to count as hyperbolic it has to be larger in size than ε₂ in both, and no such range is 0.05 eV wide. Within that stretch it comes nearest at 2.68 eV, where ε is 0.53 + 8.3i across c and −0.53 + 9.2i along c.", "The remaining notes are on the crystal's structure and ground state.", "Learned potentials relaxed some other structures of this formula and put them higher, and DFT didn't calculate them, so one may still be lower."]}, "run_times": {"this_property": ["r²SCAN single point with independent-particle optics (6 atoms, 800 k-points, 97 bands, k·p interpolation between the k-points): 2.0 min on 4 vCPUs (Intel Xeon)."]}}